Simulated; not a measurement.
{"formula": "Cs2SnI6", "space_group": "Fm-3m", "property": "relaxed structure and ground state", "method": {"name": "r²SCAN0", "program": "dft", "in_general": "The crystal is relaxed with density functional theory in a plane-wave PAW code, using r²SCAN0, a hybrid of r²SCAN with a quarter of exact exchange, with spin. DFT starts from a learned potential's guess (PET-MAD or PET-OMat) where that lies near the starting structure, and from the starting structure too where the guess goes far. A few collinear magnetic orders are tried wherever a moment survives, and the relaxation keeps the starting symmetry unless such an order lowers it. All this is at 0 K, for perfectly ordered crystals, without zero-point energy, spin–orbit coupling, a Hubbard U or long-range dispersion forces. Here r²SCAN relaxes each crystal first and searches its magnetic orders. r²SCAN0 then relaxes it again on a coarser k-mesh, and its energy is corrected to the usual mesh by the change that r²SCAN shows between the two. In HSE06, where we tested it, that leaves an error of about 2 meV per atom in an insulator, and up to 20 in a metal. Where both functionals give a crystal no moments and a gap of over 0.15 eV, and r²SCAN shows that the coarser mesh displaces its structure, that is corrected in the same way.", "caveats": ["r²SCAN0 is meant for wide gaps. In our tests, those that it put under 5 eV were 0.8 eV too wide on average.", "Spin–orbit coupling, which is left out, may narrow this gap. In our tests on 207 iodides, pooled over methods from PBE and r²SCAN to hybrids and G₀W₀, it took 0.2 eV off the gap in the median, and up to 0.5."]}, "values": {"volume_Å3_per_atom": 45.65, "density_g_per_cm3": 4.63, "formation_energy_eV_per_atom": -1.122, "band_gap_eV": 1.9, "least_direct_gap_eV": 1.9, "magnetic_order": "none"}, "structure": {"cell": {"a": 11.801}, "sites": [["Cs", "8c", 0.25, 0.25, 0.25], ["Sn", "4a", 0, 0, 0], ["I", "24e", 0.242, 0, 0]], "relaxed_in": "r²SCAN0", "starting_structure": "a measured one from the Crystallography Open Database", "before_relaxation": {"space_group": "Fm-3m", "cell": {"a": 11.628}, "sites": [["Cs", "8c", 0.25, 0.25, 0.25], ["Sn", "4a", 0, 0, 0], ["I", "24e", 0.2454, 0, 0]]}}, "measured": ["Measured at an unlisted temperature: a = 11.628 Å (Stoumpos et al., Inorganic Chemistry, 2013; COD 4335642). The relaxed volume is 4.5% larger. In the measured cell, the relaxed fractional coordinates put every atom within 0.04 Å of its measured place."], "notes_on_the_results": {"notes": ["Relaxed Cs₂SnI₆: space group Fm-3m, 9 atoms in the primitive cell, 45.65 Å³ per atom, 4.63 g/cm³", "Neighbours: Cs has 12 I at 4.17 Å [CsI₁₂ cuboctahedron]. Sn has 6 I at 2.86 Å [SnI₆ octahedron]. I has 1 Sn at 2.86 Å and 4 Cs at 4.17 Å.", "Formation energy: −1.122 eV per atom, from bcc Cs (space group Im-3m), grey Sn (space group Fd-3m) and solid I₂ (space group Cmce).", "Magnetism: no moments.", "r²SCAN had relaxed the crystal to 46.10 Å³ per atom.", "Band gap (r²SCAN0): 1.90 eV, direct, at Γ. Spin–orbit coupling, which is left out, may narrow this gap. In our tests on 207 iodides, pooled over methods from PBE and r²SCAN to hybrids and G₀W₀, it took 0.2 eV off the gap in the median, and up to 0.5. On this structure r²SCAN's gap is 0.58 eV, and direct. r²SCAN0 is meant for wide gaps. In our tests, those that it put under 5 eV were 0.8 eV too wide on average."]}, "run_times": {"this_calculation": ["r²SCAN single point, 3 runs (9 atoms): from 6 s (3×3×3 k-mesh) to 9 s (3×3×3 k-mesh, spin-polarised) on 4 vCPUs (Intel Xeon), summing to 23 s.", "r²SCAN relaxation, 2 runs (9 atoms): 12 s (5×5×5 k-mesh, 2 steps) and 16 s (4×4×4 k-mesh, 6 steps) on 4 vCPUs (Intel Xeon).", "r²SCAN0 relaxation (9 atoms, 3×3×3 k-mesh, 4 steps): 33 s on 16 vCPUs (AMD EPYC).", "r²SCAN single point with band energies, 2 runs (9 atoms, 4×4×4 k-mesh): 6 s (bands at 2 k-points) and 14 s (bands at 32 k-points) on 4 vCPUs (Intel Xeon).", "r²SCAN0 single point (9 atoms, 4×4×4 k-mesh): 34 s on 16 vCPUs (AMD EPYC).", "Together these used 23 vCPU-minutes."]}}